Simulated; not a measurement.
{"formula": "Co(NH3)2Cl2", "space_group": "C2/m", "property": "relaxed structure and formation energy", "method": {"name": "r²SCAN+U+rVV10 (U = 2.3 eV on Co)", "program": "dft", "known_error": "On molecular and organic crystals with hydrogen in our tests, none with a Hubbard U, it put 14 formation energies 0.1 eV per atom below their measured enthalpies, and made volumes 5% too small, on average. Its competing phases and elements may have used one too. Put on one zero, their energies agreed within 0.13 meV per atom in nine of ten, but about one magnetic run in fifty ended in another state."}, "notes": ["DFT took every step of the relaxation. No distortion of lower symmetry was looked for, except any that an order of spins or orbitals brings, so the crystal may be unstable against one.", "The hull is built from a list of measured and predicted phases of these elements, in the same method. Most of those were relaxed by a learned potential and then loosely by DFT, which in a few left the potential's cell as it was.", "The energies of the metals with a U, and of O₂, F₂ and Cl₂, each have a shift that is fitted to measured formation enthalpies.", "The formation energy leaves out zero-point energy, which matters with so much hydrogen, and in our tests those of compounds rich in N–H bonds lay 0.06 to 0.19 eV per atom below their measured enthalpies.", "A label such as N1 counts that element's sites, in the structure's order.", "Its gap is called direct or indirect in the zone of the magnetic cell, which is twice as large as the crystal's primitive cell and folds its bands.", "In our tests on oxides, the gap in r²SCAN with a U missed measured ones by 0.5 eV on average, and was about as often too wide as too narrow.", "r²SCAN+U+rVV10 can choose the wrong magnetic order, or give one to a crystal that really has none.", "With a U, an order of the d orbitals can distort a crystal far more than it really does."], "caution": "Some of these results are doubtful; see the notes after them.", "values": {"formation_energy_eV_per_atom": -0.655, "energy_above_hull_meV_per_atom": 0, "band_gap_eV": 3.3, "gap_is_direct": false, "least_direct_gap_eV": 3.34, "density_g_per_cm3": 2.33, "volume_Å3_per_atom": 10.62, "magnetic_order": "antiferromagnetic", "kind_of_order_is_decided_in_this_method": true, "net_moment_μB_per_formula_unit": 0.0, "dimensions_of_bonding": 1, "is_polar": false, "nearest_neighbours_Å": {"N–H": 1.02, "Co–N": 2.08, "H–Cl": 2.49}, "neighbours": {"Co": "2 N at 2.08 and 2.09 Å (175° apart) and 4 Cl (2 at 2.50 and 2 at 2.55 Å) [CoN₂Cl₄ octahedron, angles 86 to 97°]", "N1 and N2": "3 H at 1.02 Å and 1 Co at 2.08 to 2.09 Å", "H1 and H2": "1 N at 1.02 Å, facing 2 Cl at 2.72 to 2.73 Å (N–H···Cl 136°)", "H3 and H4": "1 N at 1.02 Å, facing 1 Cl at 2.49 Å (N–H···Cl 153°)", "Cl": "2 H at 2.49 Å (bonded to other atoms) and 2 Co at 2.50 and 2.55 Å (Co–Cl–Co 94°)"}, "shortest_distances_of_other_pairs_Å": {"Co–Co": 3.7}, "lowest_mixture_of_other_formulas": [{"formula": "NH4Cl", "space_group": "P-43m", "share_of_atoms": 0.818, "formation_energy_eV_per_atom": -0.687, "structure_is_from": "the Materials Project"}, {"formula": "CoCl2", "space_group": "R-3m", "share_of_atoms": 0.068, "formation_energy_eV_per_atom": -1.06, "structure_is_from": "the Materials Project"}, {"formula": "Co", "share_of_atoms": 0.068}, {"formula": "N2", "share_of_atoms": 0.045}], "energy_above_that_mixture_meV_per_atom": -20}, "measured": ["Measured at an unlisted temperature, in space group Imma: a = 7.403 Å, b = 7.991 Å and c = 8.000 Å (Leineweber et al., Zeitschrift für anorganische und allgemeine Chemie 627, 2063, 2001; COD 1531775). That crystal had deuterium in place of hydrogen. The relaxed volume is 1.3% smaller. The relaxed crystal is less symmetric than the measured one: its cell's shape differs by strains of up to 0.7%, and its atoms are displaced by up to 0.10 Å.", "Measured on Co(NH3)2Cl2 (β): density 2.073 g/cm³.", "Measured on Co(NH3)2Cl2 (α): density 2.097 g/cm³.", "Measured on CoH6N2Cl2 (Imma): volume 10.76 Å³/atom (diffraction)."], "structure": {"cell": {"a": 11.181, "b": 7.393, "c": 7.931, "beta": 134.55}, "sites": [["Co", "4i", 0.2461, 0, 0.495], ["N", "4i", 0.2326, 0, 0.22], ["N", "4i", 0.2352, 0, 0.747], ["H", "4i", 0.3471, 0, 0.276], ["H", "4i", 0.3502, 0, 0.9168], ["H", "8j", 0.1691, 0.1094, 0.1118], ["H", "8j", 0.1721, 0.1094, 0.7304], ["Cl", "8j", 0.0342, 0.259, 0.2827]], "relaxed_in": "r²SCAN+U+rVV10 (U = 2.3 eV on Co)", "before_relaxation": {"source": "a measured one, of the deuterated compound, from the Crystallography Open Database", "space_group": "Imma", "cell": {"a": 7.403, "b": 7.991, "c": 8}, "sites": [["Co", "4e", 0, 0.25, 0.235], ["N", "8h", 0, 0.0019, 0.7627], ["H", "8h", 0, 0.065, 0.662], ["H", "16j", 0.1043, 0.0599, 0.8232], ["Cl", "8i", 0.2426, 0.25, 0.4662]]}}, "notes_on_the_results": {"notes": ["The crystal's structure is within 0.1 Å of space group Imma.", "The crystal's relaxation began in space group Imma with 22 atoms in the primitive cell, and didn't keep that symmetry.", "Through its 2 N and 4 Cl, Co shares edges with 2 Co.", "The strongest bonds, judged by their lengths, form chains, and the shortest contact between those is H–Cl at 2.49 Å. Between atoms other than H it is N–Cl at 3.43 Å.", "Started from a learned potential's guess instead, DFT ends with 8 of the 44 atoms over 0.15 Å from the places that are given, by up to 0.16 Å for H. That is 39 meV higher for all 44 atoms together, though on another k-mesh.", "The formation energy is relative to Co's fitted energy, N₂ molecules, H₂ molecules and Cl₂'s fitted energy.", "The lowest calculated mixture of competing phases rests on the fitted energy of Co, with which that metal's compounds are usually off by 0.1 eV for each of its atoms, and seldom by over 0.3. Alloys and other metal-rich compounds of Co are left out in r²SCAN+U+rVV10, and one of them might lower the mixture.", "Occupations of the d shells' natural orbitals, out of 1 for each spin, with U = 2.3 eV on Co: Co, majority 1.00 × 4, 0.99 and minority 0.99 × 2, 0.17, 0.10, 0.02.", "The electrons with a U may settle in several states, and this is the lowest that a search found in this cell. The orbitals with a U have less symmetry than the starting structure, and the atoms were free to follow."]}, "run_times": {"relaxation_and_ground_state": ["r²SCAN+U+rVV10 single point, 2 runs (22 atoms, 45 k-points, spin-polarised): 33 to 34 s each on 4 vCPUs (AMD EPYC).", "r²SCAN+U+rVV10 search for the lowest filling of the orbitals, 6 runs (22 atoms, 16 k-points, spin-polarised, light settings): 2.8 to 5.8 min each on 4 vCPUs (AMD EPYC), summing to 23 min.", "r²SCAN+U+rVV10 search for the lowest filling of the orbitals, 2 runs (44 atoms, 8 k-points, spin-polarised, light settings): 14 to 15 s each on 16 vCPUs (AMD EPYC).", "r²SCAN+U+rVV10 single point, 4 runs (22 atoms): from 7 s (36 k-points, light settings) to 14 s (45 k-points, spin-polarised) on 4 vCPUs (AMD EPYC), summing to 46 s.", "r²SCAN+U+rVV10 single point, 38 runs (spin-polarised): from 6 s (22 atoms, 36 k-points) to 13 s (44 atoms, 24 k-points, light settings) on 16 vCPUs (AMD EPYC), summing to 6.0 min.", "r²SCAN+U+rVV10 relaxation, 13 runs (spin-polarised): from 10 s (22 atoms, 3×3×3 k-mesh, 2 steps) to 33 s (22 atoms, 45 k-points, 9 steps) on 16 vCPUs (AMD EPYC), summing to 4.4 min.", "r²SCAN+U+rVV10 single point with band energies, 3 runs (44 atoms, 90 k-points, spin-polarised): from 23 s (bands at 8 k-points) to 37 s (bands at 66 k-points) on 16 vCPUs (AMD EPYC), summing to 87 s.", "Together these used 5.0 vCPU-hours."]}}